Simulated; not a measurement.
{"formula": "Hf2Si", "space_group": "P-62m", "property": "plasma frequency and Fermi velocity", "method": {"name": "r²SCAN", "program": "The DFT code and BoltzTraP2 26.3.1", "known_error": "In our tests on 28 metals, its plasma frequencies missed the measured ones by 13% in the median and were mostly too high, most of all in the magnets Fe and FeSn, at 1.7 and 2.6 times the measured."}, "notes": ["BoltzTraP2 interpolated the bands from 273 irreducible k-points. The sums over the Fermi surface are at 300 K, without spin–orbit coupling. The plasma frequency is Drude's, unscreened. All electrons are taken to have one mean free path λ, which isn't calculated. Correlations that make electrons heavier are left out."], "caution": "The crystal's structure or ground state is in some doubt; see the notes after the results.", "structure": {"cell": {"a": 7.264, "c": 3.714}, "sites": [["Hf", "3f", 0.4047, 0, 0], ["Hf", "3g", 0.7445, 0, 0.5], ["Si", "1a", 0, 0, 0], ["Si", "2d", "1/3", "2/3", 0.5]], "relaxed_in": "r²SCAN", "starting_structure": "a calculated one from the Alexandria database"}, "values": {"plasma_frequency_eV": 3.05, "rms_fermi_velocity_1e5_m_per_s": 4.51, "resistivity_times_mean_free_path_1e-16_ohm_m2": 24.0, "lowest_plasma_frequency_eV": 2.0, "highest_plasma_frequency_eV": 4.46, "resistivity_times_mean_free_path_along_best_axis_1e-16_ohm_m2": 10.9, "resistivity_times_mean_free_path_along_worst_axis_1e-16_ohm_m2": 59.8}, "ground_state": {"method": "r²SCAN", "program": "dft", "energy_above_hull_meV_per_atom": 75, "magnetic_order": "none"}, "notes_on_the_results": {"notes": ["The plasma frequency is 2.00 eV in the ab plane and 4.46 along c, with a root mean square of 3.05. On their own k-mesh, these sums have 0.33 states per eV and atom at the Fermi level.", "The resistivity times λ is 59.8 × 10⁻¹⁶ Ω m² in the ab plane and 10.9 along c, with a harmonic mean of 24.0.", "The remaining notes are on the crystal's structure and ground state.", "The crystal lies 75 meV per atom above another structure of this formula, one from the Materials Project in space group I4/mcm."]}, "run_times": {"this_property": ["r²SCAN single point with band energies (9 atoms, 396 k-points, bands at 56 k-points): 50 s on 4 vCPUs (Intel Xeon).", "r²SCAN single point with band energies, 4 runs (9 atoms, 396 k-points): from 10 s (bands at 120 k-points) to 68 s (bands at 320 k-points) on 16 vCPUs, summing to 2.4 min.", "BoltzTraP2, band interpolation and Boltzmann transport, 3 runs (9 atoms, 5 bands): from 3 s (56 irreducible k-points) to 3 s (273 irreducible k-points) on 4 vCPUs (AMD EPYC), summing to 9 s.", "Together these used 42 vCPU-minutes."]}}